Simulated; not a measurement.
{"series": "Core levels of the products of the adsorption of GaMe3 on the Cl-ended (100) faces of Si and Ge", "what_changes": "the share of Ge", "about": "These values are gathered from the members' own records, and the series may have further members that aren't given here. A pair of members is compared in the methods that have both. The methods disagree on it if two put it in opposite orders, each by more than any stated margin, and it's otherwise too close to tell if one is within that margin. Signs are counted likewise. A percentage is null where the mean size is within the margin. Agreement between methods doesn't show that they're right.", "quantities": [{"quantity": "Ga 2p3/2 binding energy from the clean face's vacuum level, in eV", "methods_and_checks": ["Plane-wave PAW DFT in VASP 6.6.1, as the difference of total energies with and without a core hole, corrected on a surface for the hole's periodic images. Each functional takes the same structure, which r²SCAN+rVV10 in our DFT code relaxed, mostly from a learned potential's proposal. Each element's binding energies are tied to one measured line, so the functionals' agreement on their size shows little, and it's their changes between members that test them. The runs have a frozen core, and on our test molecules r²SCAN's 2p shifts of Al, Si, P and S were on average 6 to 7% larger than all-electron PySCF's, by up to 0.6 eV, and some metals' were off by as large a share or more. A small shift whose initial- and final-state parts nearly cancel can be off by a larger one. A member with unlike atoms of an element gives the sort that its note names. Unless the quantity names an element, that atom can be of another element from one member to the next, as the one that binds comes first. Outside metals each face has its own zero, its vacuum level, so a change of binding energy between faces includes that of their potentials, and spectra wouldn't show it as it stands. Members can differ in their site and coverage, and their own records have the known errors."], "members": [{"member": "Si(100)-(2×1), with one Cl on each dimer atom", "note": "2p3/2 of Ga in C2H6Ga, bonded to 2 C, and to Cl of the surface; its sort is unchecked against measurements", "r²SCAN": 1123.19, "HSE06": 1123.25, "PBEsol": 1123.01}, {"member": "Si₀.₅Ge₀.₅(100)-(2×1), with one Cl on each dimer atom", "note": "2p3/2 of Ga in C2H6Ga, bonded to 2 C, and to 2 Cl of the surface; its sort is unchecked against measurements", "r²SCAN": 1123.0, "HSE06": 1123.05, "PBEsol": 1122.79}], "agreement": {"margin": 0.1, "all methods": {"on_each_member's_sign": {"agree": 2, "disagree": 0}, "on_each_pair's_order": {"agree": 1, "disagree": 0}}, "HSE06 against r²SCAN": {"on_each_member's_sign": {"agree": 2, "disagree": 0}, "on_each_pair's_order": {"agree": 1, "disagree": 0}, "mean_difference": 0.055, "mean_absolute_difference_as_percent_of_the_mean_size": 0.0, "mean_absolute_difference_in_changes_between_members_as_percent_of_their_mean_size": 5.3}, "PBEsol against r²SCAN": {"on_each_member's_sign": {"agree": 2, "disagree": 0}, "on_each_pair's_order": {"agree": 1, "disagree": 0}, "mean_difference": -0.195, "mean_absolute_difference_as_percent_of_the_mean_size": 0.0, "mean_absolute_difference_in_changes_between_members_as_percent_of_their_mean_size": 15.8}}}, {"quantity": "shift from free GaMe3's Ga bonded to 3 C, in eV", "methods_and_checks": ["Plane-wave PAW DFT in VASP 6.6.1, as the difference of total energies with and without a core hole, corrected on a surface for the hole's periodic images. Each functional takes the same structure, which r²SCAN+rVV10 in our DFT code relaxed, mostly from a learned potential's proposal. Each element's binding energies are tied to one measured line, so the functionals' agreement on their size shows little, and it's their changes between members that test them. The runs have a frozen core, and on our test molecules r²SCAN's 2p shifts of Al, Si, P and S were on average 6 to 7% larger than all-electron PySCF's, by up to 0.6 eV, and some metals' were off by as large a share or more. A small shift whose initial- and final-state parts nearly cancel can be off by a larger one. A member with unlike atoms of an element gives the sort that its note names. Unless the quantity names an element, that atom can be of another element from one member to the next, as the one that binds comes first. Outside metals each face has its own zero, its vacuum level, so a change of binding energy between faces includes that of their potentials, and spectra wouldn't show it as it stands. Members can differ in their site and coverage, and their own records have the known errors."], "members": [{"member": "Si(100)-(2×1), with one Cl on each dimer atom", "note": "2p3/2 of Ga in C2H6Ga, bonded to 2 C, and to Cl of the surface; counted from free GaMe3's Ga bonded to 3 C; its sort is unchecked against measurements", "r²SCAN": 0.04, "HSE06": 0.09, "PBEsol": -0.07}, {"member": "Si₀.₅Ge₀.₅(100)-(2×1), with one Cl on each dimer atom", "note": "2p3/2 of Ga in C2H6Ga, bonded to 2 C, and to 2 Cl of the surface; counted from free GaMe3's Ga bonded to 3 C; its sort is unchecked against measurements", "r²SCAN": -0.15, "HSE06": -0.11, "PBEsol": -0.28}], "agreement": {"margin": 0.1, "all methods": {"on_each_member's_sign": {"agree": 1, "disagree": 0, "too_close_to_tell": 1}, "on_each_pair's_order": {"agree": 1, "disagree": 0}}, "HSE06 against r²SCAN": {"on_each_member's_sign": {"agree": 1, "disagree": 0, "too_close_to_tell": 1}, "on_each_pair's_order": {"agree": 1, "disagree": 0}, "mean_difference": 0.045, "mean_absolute_difference_as_percent_of_the_mean_size": null, "mean_absolute_difference_in_changes_between_members_as_percent_of_their_mean_size": 5.3}, "PBEsol against r²SCAN": {"on_each_member's_sign": {"agree": 1, "disagree": 0, "too_close_to_tell": 1}, "on_each_pair's_order": {"agree": 1, "disagree": 0}, "mean_difference": -0.12, "mean_absolute_difference_as_percent_of_the_mean_size": null, "mean_absolute_difference_in_changes_between_members_as_percent_of_their_mean_size": 10.5}}}, {"quantity": "C 1s binding energy from the clean face's vacuum level, in eV", "methods_and_checks": ["Plane-wave PAW DFT in VASP 6.6.1, as the difference of total energies with and without a core hole, corrected on a surface for the hole's periodic images. Each functional takes the same structure, which r²SCAN+rVV10 in our DFT code relaxed, mostly from a learned potential's proposal. Each element's binding energies are tied to one measured line, so the functionals' agreement on their size shows little, and it's their changes between members that test them. The runs have a frozen core, and on our test molecules r²SCAN's 2p shifts of Al, Si, P and S were on average 6 to 7% larger than all-electron PySCF's, by up to 0.6 eV, and some metals' were off by as large a share or more. A small shift whose initial- and final-state parts nearly cancel can be off by a larger one. A member with unlike atoms of an element gives the sort that its note names. Unless the quantity names an element, that atom can be of another element from one member to the next, as the one that binds comes first. Outside metals each face has its own zero, its vacuum level, so a change of binding energy between faces includes that of their potentials, and spectra wouldn't show it as it stands. Members can differ in their site and coverage, and their own records have the known errors."], "members": [{"member": "Si(100)-(2×1), with one Cl on each dimer atom", "note": "1s of C in CH3, bonded to 3 H, and to Si of the surface; its sort is unchecked against measurements", "r²SCAN": 289.32, "HSE06": 289.38, "PBEsol": 289.28}, {"member": "Si₀.₅Ge₀.₅(100)-(2×1), with one Cl on each dimer atom", "note": "1s of C in CH3, bonded to 3 H, and to Ge of the surface; its sort is unchecked against measurements", "r²SCAN": 289.4, "HSE06": 289.44, "PBEsol": 289.37}], "agreement": {"margin": 0.1, "all methods": {"on_each_member's_sign": {"agree": 2, "disagree": 0}, "on_each_pair's_order": {"agree": 0, "disagree": 0, "too_close_to_tell": 1}}, "HSE06 against r²SCAN": {"on_each_member's_sign": {"agree": 2, "disagree": 0}, "on_each_pair's_order": {"agree": 0, "disagree": 0, "too_close_to_tell": 1}, "mean_difference": 0.05, "mean_absolute_difference_as_percent_of_the_mean_size": 0.0, "mean_absolute_difference_in_changes_between_members_as_percent_of_their_mean_size": null}, "PBEsol against r²SCAN": {"on_each_member's_sign": {"agree": 2, "disagree": 0}, "on_each_pair's_order": {"agree": 0, "disagree": 0, "too_close_to_tell": 1}, "mean_difference": -0.035, "mean_absolute_difference_as_percent_of_the_mean_size": 0.0, "mean_absolute_difference_in_changes_between_members_as_percent_of_their_mean_size": null}}}, {"quantity": "shift from free GaMe3's C bonded to 3 H and Ga, in eV", "methods_and_checks": ["Plane-wave PAW DFT in VASP 6.6.1, as the difference of total energies with and without a core hole, corrected on a surface for the hole's periodic images. Each functional takes the same structure, which r²SCAN+rVV10 in our DFT code relaxed, mostly from a learned potential's proposal. Each element's binding energies are tied to one measured line, so the functionals' agreement on their size shows little, and it's their changes between members that test them. The runs have a frozen core, and on our test molecules r²SCAN's 2p shifts of Al, Si, P and S were on average 6 to 7% larger than all-electron PySCF's, by up to 0.6 eV, and some metals' were off by as large a share or more. A small shift whose initial- and final-state parts nearly cancel can be off by a larger one. A member with unlike atoms of an element gives the sort that its note names. Unless the quantity names an element, that atom can be of another element from one member to the next, as the one that binds comes first. Outside metals each face has its own zero, its vacuum level, so a change of binding energy between faces includes that of their potentials, and spectra wouldn't show it as it stands. Members can differ in their site and coverage, and their own records have the known errors."], "members": [{"member": "Si(100)-(2×1), with one Cl on each dimer atom", "note": "1s of C in CH3, bonded to 3 H, and to Si of the surface; counted from free GaMe3's C bonded to 3 H and Ga; its sort is unchecked against measurements", "r²SCAN": -0.26, "HSE06": -0.22, "PBEsol": -0.39}, {"member": "Si₀.₅Ge₀.₅(100)-(2×1), with one Cl on each dimer atom", "note": "1s of C in CH3, bonded to 3 H, and to Ge of the surface; counted from free GaMe3's C bonded to 3 H and Ga; its sort is unchecked against measurements", "r²SCAN": -0.18, "HSE06": -0.15, "PBEsol": -0.31}], "agreement": {"margin": 0.1, "all methods": {"on_each_member's_sign": {"agree": 2, "disagree": 0}, "on_each_pair's_order": {"agree": 0, "disagree": 0, "too_close_to_tell": 1}}, "HSE06 against r²SCAN": {"on_each_member's_sign": {"agree": 2, "disagree": 0}, "on_each_pair's_order": {"agree": 0, "disagree": 0, "too_close_to_tell": 1}, "mean_difference": 0.035, "mean_absolute_difference_as_percent_of_the_mean_size": 15.9, "mean_absolute_difference_in_changes_between_members_as_percent_of_their_mean_size": null}, "PBEsol against r²SCAN": {"on_each_member's_sign": {"agree": 2, "disagree": 0}, "on_each_pair's_order": {"agree": 0, "disagree": 0, "too_close_to_tell": 1}, "mean_difference": -0.13, "mean_absolute_difference_as_percent_of_the_mean_size": 59.1, "mean_absolute_difference_in_changes_between_members_as_percent_of_their_mean_size": null}}}, {"quantity": "shift from the substrate's own line, of a surface atom that the species has changed, in eV", "methods_and_checks": ["Plane-wave PAW DFT in VASP 6.6.1, as the difference of total energies with and without a core hole, corrected on a surface for the hole's periodic images. Each functional takes the same structure, which r²SCAN+rVV10 in our DFT code relaxed, mostly from a learned potential's proposal. Each element's binding energies are tied to one measured line, so the functionals' agreement on their size shows little, and it's their changes between members that test them. The runs have a frozen core, and on our test molecules r²SCAN's 2p shifts of Al, Si, P and S were on average 6 to 7% larger than all-electron PySCF's, by up to 0.6 eV, and some metals' were off by as large a share or more. A small shift whose initial- and final-state parts nearly cancel can be off by a larger one. A member with unlike atoms of an element gives the sort that its note names. Unless the quantity names an element, that atom can be of another element from one member to the next, as the one that binds comes first. Outside metals each face has its own zero, its vacuum level, so a change of binding energy between faces includes that of their potentials, and spectra wouldn't show it as it stands. Members can differ in their site and coverage, and their own records have the known errors."], "members": [{"member": "Si(100)-(2×1), with one Cl on each dimer atom", "note": "2p3/2 of surface Si bonded to 3 Si, and to C of the species; its sort is unchecked against measurements", "r²SCAN": 0.18, "HSE06": 0.17, "PBEsol": 0.14}, {"member": "Si₀.₅Ge₀.₅(100)-(2×1), with one Cl on each dimer atom", "note": "3d5/2 of surface Ge bonded to 3 Si, and to C of the species; its sort is unchecked against measurements", "r²SCAN": 0.05, "HSE06": 0.05, "PBEsol": 0.05}], "agreement": {"margin": 0.1, "all methods": {"on_each_member's_sign": {"agree": 1, "disagree": 0, "too_close_to_tell": 1}, "on_each_pair's_order": {"agree": 0, "disagree": 0, "too_close_to_tell": 1}}, "HSE06 against r²SCAN": {"on_each_member's_sign": {"agree": 1, "disagree": 0, "too_close_to_tell": 1}, "on_each_pair's_order": {"agree": 1, "disagree": 0}, "mean_difference": -0.005, "mean_absolute_difference_as_percent_of_the_mean_size": 4.3, "mean_absolute_difference_in_changes_between_members_as_percent_of_their_mean_size": 7.7}, "PBEsol against r²SCAN": {"on_each_member's_sign": {"agree": 1, "disagree": 0, "too_close_to_tell": 1}, "on_each_pair's_order": {"agree": 0, "disagree": 0, "too_close_to_tell": 1}, "mean_difference": -0.02, "mean_absolute_difference_as_percent_of_the_mean_size": 17.4, "mean_absolute_difference_in_changes_between_members_as_percent_of_their_mean_size": 30.8}}}]}